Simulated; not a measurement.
{"formula": "Li4PbCrO6", "space_group": "C2", "property": "relaxed structure and formation energy", "method": {"name": "r²SCAN", "program": "dft", "known_error": "On oxides and halides in our tests, it missed measured formation enthalpies by 0.07 eV per atom and volumes by 1% on average. Its competing phases and elements may have used any of our builds. Put on one zero, their energies agreed within 0.13 meV per atom in nine of ten, but about one magnetic run in fifty ended in another state."}, "notes": ["A learned potential took the relaxation's first steps, and DFT finished it. No distortion of lower symmetry was looked for, except any that an order of spins or orbitals brings, so the crystal may be unstable against one.", "The values with spin–orbit coupling rest on a further run, with no atom moved and the spins started along c. All the others leave it out. In our tests on four compounds of Pb, formation energies lay 0.12 eV per atom below measured enthalpies on average without the coupling, and 0.03 below with it.", "The hull is built from a list of measured and predicted phases of these elements, in the same method. Most of those were relaxed by a learned potential and then loosely by DFT, which in a few left the potential's cell as it was.", "In our tests the cohesive energies of 22 transition metals missed by 0.4 eV per atom on average, and a compound carries its elements' errors in proportion.", "Without spin–orbit coupling, which lowers free atoms of Tl, Pb, Bi and Po, the cohesive energy is too high.", "A label such as Li1 counts that element's sites, in the structure's order.", "The formation energy is relative to bcc Li, fcc Pb, antiferromagnetic bcc Cr and O₂ molecules.", "Our list of phases has no other structure of this formula, so none was compared.", "Its gap is called direct or indirect in the zone of the magnetic cell, which is twice as large as the crystal's primitive cell and folds its bands.", "r²SCAN can choose the wrong magnetic order, or give one to a crystal that really has none."], "caution": "Some of these results are doubtful; see the notes after them.", "structure": {"cell": {"a": 5.261, "b": 9.222, "c": 5.128, "beta": 108.56}, "sites": [["Li", "2a", 0, 0, 0], ["Li", "2a", 0, 0.2837, 0], ["Li", "2a", 0, 0.6782, 0], ["Li", "2b", 0, 0.8088, 0.5], ["Pb", "2b", 0, 0.4845, 0.5], ["Cr", "2b", 0, 0.1469, 0.5], ["O", "4c", 0.2362, 0.1517, 0.269], ["O", "4c", 0.2182, 0.0146, 0.7341], ["O", "4c", 0.2194, 0.3058, 0.7322]], "relaxed_in": "r²SCAN", "before_relaxation": {"source": "a calculated one from the Open Quantum Materials Database", "space_group": "C2", "cell": {"a": 5.237, "b": 9.133, "c": 5.17, "beta": 109.53}, "sites": [["Li", "2a", 0, 0, 0], ["Li", "2a", 0, 0.3188, 0], ["Li", "2a", 0, 0.6801, 0], ["Li", "2b", 0, 0.8368, 0.5], ["Pb", "2b", 0, 0.5002, 0.5], ["Cr", "2b", 0, 0.1691, 0.5], ["O", "4c", 0.2259, 0.1709, 0.2715], ["O", "4c", 0.2286, 0.0185, 0.7387], ["O", "4c", 0.2314, 0.3203, 0.7415]]}}, "values": {"formation_energy_eV_per_atom": -1.883, "energy_above_hull_meV_per_atom": 88, "cohesive_energy_eV_per_atom": 4.35, "band_gap_eV": 0.82, "gap_is_direct": false, "least_direct_gap_eV": 0.85, "density_g_per_cm3": 5.39, "volume_Å3_per_atom": 9.83, "magnetic_order": "antiferromagnetic", "kind_of_order_is_decided_in_this_method": true, "net_moment_μB_per_formula_unit": 0.0, "formation_energy_with_spin_orbit_eV_per_atom": -1.863, "band_gap_with_spin_orbit_eV": 0.82, "dimensions_of_bonding": 3, "is_polar": true, "nearest_neighbours_Å": {"Cr–O": 1.84, "Li–O": 1.96, "Pb–O": 2.14}, "neighbours": {"Li1": "6 O (2 at 2.05, 2 at 2.08 and 2 at 2.45 Å) [LiO₆ octahedron, uneven bonds, angles 82 to 95°]", "Li2": "6 O (2 at 1.96, 2 at 2.07 and 2 at 2.70 Å) and 1 Li at 2.62 Å [LiO₆ octahedron, uneven bonds, angles 76 to 103°; 2 more O at 3.21 Å]", "Li3 and Li4": "6 O at 2.04 to 2.34 Å [LiO₆ octahedron, uneven bonds, angles 72 to 110°]", "Pb": "6 O (2 at 2.14, 2 at 2.16 and 2 at 2.20 Å) [PbO₆ octahedron, angles 77 to 98°]", "Cr": "6 O (2 at 1.84, 2 at 1.97 and 2 at 2.01 Å) [CrO₆ octahedron, angles 86 to 97°]", "O1": "4 Li at 1.96 to 2.26 Å, 1 Cr at 1.97 Å and 1 Pb at 2.16 Å", "O2 and O3": "1 Cr at 1.84 to 2.01 Å, 4 Li (3 at 2.04 to 2.34 and 1 at 2.45 to 2.70 Å) and 1 Pb at 2.14 to 2.20 Å"}, "shortest_distances_of_other_pairs_Å": {"Li–Cr": 2.86, "Li–Pb": 2.99, "Pb–Cr": 3.03}, "lowest_mixture_of_other_formulas": [{"formula": "Li3CrO4", "space_group": "Pmn2_1", "share_of_atoms": 0.444, "formation_energy_eV_per_atom": -2.207, "structure_is_from": "the Materials Project"}, {"formula": "Li4PbO4", "space_group": "Cmcm", "share_of_atoms": 0.25, "formation_energy_eV_per_atom": -1.742, "structure_is_from": "the Materials Project"}, {"formula": "Li2CrO4", "space_group": "R-3", "share_of_atoms": 0.194, "formation_energy_eV_per_atom": -2.143, "structure_is_from": "the Materials Project"}, {"formula": "PbO", "space_group": "P4/nmm", "share_of_atoms": 0.111, "formation_energy_eV_per_atom": -1.248, "structure_is_from": "the Materials Project"}], "energy_above_that_mixture_meV_per_atom": 88}, "notes_on_the_results": {"notes": ["Through their 6 O, Li1 to Li3 each share edges with 8 Li, 2 Pb and 2 Cr, and corners with 2 Li (Li–O–Li 168 to 172°), 2 Pb and 2 Cr. Through its 6 O, Li4 shares edges with 6 Li, 3 Pb and 3 Cr, and corners with 6 Li (Li–O–Li 168 to 172°). Through its 6 O, Pb shares edges with 9 Li and 3 Cr, and corners with 6 Li. Through its 6 O, Cr shares edges with 9 Li and 3 Pb, and corners with 6 Li.", "Without a learned potential's first steps, DFT ends in a similar structure, which isn't clearly lower.", "Without a U, the gap in r²SCAN of a compound with moments on an open d shell can be several times too narrow."]}, "run_times": {"relaxation_and_ground_state": ["The learned potential PET-OMat, first guess at the structure, which DFT may not use (12 atoms): 7 s on 4 vCPUs (AMD EPYC).", "r²SCAN single point, 14 runs (12 atoms): from 7 s (96 k-points, light settings) to 24 s (180 k-points, spin-polarised, light settings) on 4 vCPUs, summing to 3.5 min.", "r²SCAN single point, 21 runs (spin-polarised): from 6 s (24 atoms, 48 k-points, light settings) to 74 s (24 atoms, 384 k-points) on 16 vCPUs, summing to 6.4 min.", "r²SCAN relaxation, 6 runs (spin-polarised): from 14 s (12 atoms, 135 k-points, 6 steps) to 45 s (24 atoms, 90 k-points, 13 steps) on 16 vCPUs, summing to 3.2 min.", "r²SCAN single point with band energies, 3 runs (24 atoms, spin-polarised): from 16 s (60 k-points, bands at 14 k-points) to 73 s (168 k-points, bands at 307 k-points) on 16 vCPUs (AMD EPYC), summing to 2.0 min.", "r²SCAN+SOC single point with band energies (24 atoms, 60 k-points, bands at 14 k-points): 41 s on 16 vCPUs (AMD EPYC).", "Together these used 3.5 vCPU-hours."]}}